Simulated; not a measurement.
{"material": "amorphous Nb₀.₇B₀.₃O₂.₂ on GaN", "family": "amorphous insulators on GaN and silicon carbide", "design": {"channel": "GaN", "host": "Nb", "guest": "B", "share": 0.3, "nitrogen": 0}, "what": "one periodic stack of amorphous Nb₀.₇B₀.₃O₂.₂ and GaN(0001), with two interfaces", "formula": "Ga120Nb24B10H18N120O84", "method": "Quenched from the melt with the learned potential PET-MAD, and partly relaxed in r²SCAN with the channel's inner planes held. The barriers use this stack's line-up, HSE06 edges for the channel, and dielectric-dependent PBE0 edges for the vibrating glass. The channel is two mirrored halves, whose backs are capped with hydrogen and face each other across a gap.", "check_against_measurements": {"summary": "Barriers for holes were compared with 18 photoemission values from three groups, mostly of simple oxides on GaN. A change of insulator within one group's values was 0.63 eV off, against 1.03 eV for predicting no change, but among the metal oxides alone it was hardly better than predicting no change. Barriers for electrons failed the same check (1.6 eV off, no better than no change), and oxynitrides, the interface's own dipole and the other properties are unchecked.", "properties": {"barrier for holes": {"bar": "missed, with an error in a change of 0.63 eV, where 0.5 was allowed and predicting no change gives 1.03", "least_change_taken_as_resolved": "0.65 eV"}}, "failed": {"barrier for electrons": "an error in a change of 1.63 eV, against a bar of 0.50 and 1.60 for predicting no change"}}, "known_limit": "Against 12 measured cases on GaN and SiC, ten of this method's conduction edges were within about 0.8 eV, as often high as low. MgO's was about 3 eV too low, and that of an oxide of Al and Ti 1.5 eV too high. So a change in the barrier for electrons between insulators was no better than predicting none.", "caveats": ["By our own rule, a cell is partly crystallised if its cations' strongest Bragg peak is over half a perfect crystal's. Glassy ones have 0.15 to 0.4 of it, and some lie between.", "The hybrid's gaps of these glasses can miss those of real films by about 2 eV either way. Silica's is 9.9 eV against a measured 8.9 (Afanas'ev and Stesmans, 2000), and MgO's barriers on GaN are 2.3 eV for holes and 0.1 for electrons, against a measured 1.2 and 2.8 (Supardan and colleagues, 2019)."], "quench_ps": 13.8, "partly_crystallised": false, "strongest_bragg_peak_of_the_cations": 0.245, "barriers_ev": {"electrons": 0.821, "holes": 1.477}, "r2scan_gap_at_one_k_point_ev": 2.319, "largest_force_left_ev_angstrom": 0.329, "structure_from_learned_potential": {"lattice_angstrom": [[9.567, 5.524, 0.0], [-9.567, 5.524, 0.0], [0.0, 0.0, 47.828]], "sites_fractional": [["Ga", 0.0024, 0.5097, 0.5849], ["Ga", 0.1779, 0.8418, 0.5844], ["Ga", 0.0013, 0.0026, 0.5875], ["Ga", 0.1639, 0.3395, 0.5877], ["Ga", 0.3331, 0.6694, 0.5874], ["Ga", 0.3307, 0.1678, 0.5891], ["Ga", 0.4963, 0.4961, 0.5857], ["Ga", 0.6652, 0.8368, 0.5865], ["Ga", 0.4999, 0.0108, 0.5886], ["Ga", 0.6723, 0.3355, 0.5841], ["Ga", 0.8333, 0.6665, 0.5855], ["Ga", 0.8399, 0.1739, 0.5884], ["N", 0.1715, 0.672, 0.5716], ["N", 0.3392, 0.0121, 0.5721], ["N", 0.1665, 0.1713, 0.5749], ["N", 0.3326, 0.503, 0.5736], ["N", 0.4992, 0.8405, 0.5754], ["N", 0.4995, 0.3305, 0.5733], ["N", 0.6632, 0.6667, 0.5735], ["N", 0.8348, 0.0032, 0.5739], ["N", 0.6714, 0.1658, 0.5732], ["N", 0.8344, 0.5043, 0.5719], ["N", 0.0042, 0.836, 0.5739], ["N", 0.9999, 0.3412, 0.5728], ["Ga", 0.1676, 0.6672, 0.5317], ["Ga", 0.3352, 0.0026, 0.5321], ["Ga", 0.1672, 0.1674, 0.5333], ["Ga", 0.3326, 0.5003, 0.5327], ["Ga", 0.4994, 0.8347, 0.5333], ["Ga", 0.499, 0.3319, 0.5325], ["Ga", 0.6657, 0.6664, 0.5324], ["Ga", 0.8338, 0.001, 0.5329], ["Ga", 0.6675, 0.1654, 0.5327], ["Ga", 0.8337, 0.5005, 0.5316], ["Ga", 0.0009, 0.834, 0.5326], ["Ga", 0.9996, 0.3339, 0.5325], ["N", 0.0, 0.5, 0.519], ["N", 0.1667, 0.8333, 0.519], ["N", 0.0, 0.0, 0.519], ["N", 0.1667, 0.3333, 0.519], ["N", 0.3333, 0.6667, 0.519], ["N", 0.3333, 0.1667, 0.519], ["N", 0.5, 0.5, 0.519], ["N", 0.6667, 0.8333, 0.519], ["N", 0.5, 0.0, 0.519], ["N", 0.6667, 0.3333, 0.519], ["N", 0.8333, 0.6667, 0.519], ["N", 0.8333, 0.1667, 0.519], ["Ga", 0.0, 0.5, 0.478], ["Ga", 0.1667, 0.8333, 0.478], ["Ga", 0.0, 0.0, 0.478], ["Ga", 0.1667, 0.3333, 0.478], ["Ga", 0.3333, 0.6667, 0.478], ["Ga", 0.3333, 0.1667, 0.478], ["Ga", 0.5, 0.5, 0.478], ["Ga", 0.6667, 0.8333, 0.478], ["Ga", 0.5, 0.0, 0.478], ["Ga", 0.6667, 0.3333, 0.478], ["Ga", 0.8333, 0.6667, 0.478], ["Ga", 0.8333, 0.1667, 0.478], ["N", 0.1667, 0.6667, 0.4646], ["N", 0.3333, 1.0, 0.4646], ["N", 0.1667, 0.1667, 0.4646], ["N", 0.3333, 0.5, 0.4646], ["N", 0.5, 0.8333, 0.4646], ["N", 0.5, 0.3333, 0.4646], ["N", 0.6667, 0.6667, 0.4646], ["N", 0.8333, 1.0, 0.4646], ["N", 0.6667, 0.1667, 0.4646], ["N", 0.8333, 0.5, 0.4646], ["N", 0.0, 0.8333, 0.4646], ["N", 1.0, 0.3333, 0.4646], ["Ga", 0.1667, 0.6667, 0.4237], ["Ga", 0.3333, 1.0, 0.4237], ["Ga", 0.1667, 0.1667, 0.4237], ["Ga", 0.3333, 0.5, 0.4237], ["Ga", 0.5, 0.8333, 0.4237], ["Ga", 0.5, 0.3333, 0.4237], ["Ga", 0.6667, 0.6667, 0.4237], ["Ga", 0.8333, 1.0, 0.4237], ["Ga", 0.6667, 0.1667, 0.4237], ["Ga", 0.8333, 0.5, 0.4237], ["Ga", 0.0, 0.8333, 0.4237], ["Ga", 1.0, 0.3333, 0.4237], ["N", 0.0, 0.5, 0.4103], ["N", 0.1667, 0.8333, 0.4103], ["N", 0.0, 0.0, 0.4103], ["N", 0.1667, 0.3333, 0.4103], ["N", 0.3333, 0.6667, 0.4103], ["N", 0.3333, 0.1667, 0.4103], ["N", 0.5, 0.5, 0.4103], ["N", 0.6667, 0.8333, 0.4103], ["N", 0.5, 0.0, 0.4103], ["N", 0.6667, 0.3333, 0.4103], ["N", 0.8333, 0.6667, 0.4103], ["N", 0.8333, 0.1667, 0.4103], ["Ga", 0.0, 0.5, 0.3694], ["Ga", 0.1667, 0.8333, 0.3694], ["Ga", 0.0, 0.0, 0.3694], ["Ga", 0.1667, 0.3333, 0.3694], ["Ga", 0.3333, 0.6667, 0.3694], ["Ga", 0.3333, 0.1667, 0.3694], ["Ga", 0.5, 0.5, 0.3694], ["Ga", 0.6667, 0.8333, 0.3694], ["Ga", 0.5, 0.0, 0.3694], ["Ga", 0.6667, 0.3333, 0.3694], ["Ga", 0.8333, 0.6667, 0.3694], ["Ga", 0.8333, 0.1667, 0.3694], ["N", 0.1667, 0.6667, 0.356], ["N", 0.3333, 1.0, 0.356], ["N", 0.1667, 0.1667, 0.356], ["N", 0.3333, 0.5, 0.356], ["N", 0.5, 0.8333, 0.356], ["N", 0.5, 0.3333, 0.356], ["N", 0.6667, 0.6667, 0.356], ["N", 0.8333, 1.0, 0.356], ["N", 0.6667, 0.1667, 0.356], ["N", 0.8333, 0.5, 0.356], ["N", 0.0, 0.8333, 0.356], ["N", 1.0, 0.3333, 0.356], ["H", 0.3333, 1.0, 0.3347], ["H", 0.1667, 0.1667, 0.3347], ["H", 0.3333, 0.5, 0.3347], ["H", 0.5, 0.8333, 0.3347], ["H", 0.6667, 0.6667, 0.3347], ["H", 0.6667, 0.1667, 0.3347], ["H", 0.8333, 0.5, 0.3347], ["H", 0.0, 0.8333, 0.3347], ["H", 1.0, 0.3333, 0.3347], ["Ga", 0.9963, 0.4972, 0.0004], ["Ga", 0.1664, 0.8362, 0.0008], ["Ga", 0.999, 0.9991, 0.9999], ["Ga", 0.1656, 0.3349, 0.0008], ["Ga", 0.336, 0.6663, 0.0001], ["Ga", 0.3362, 0.1672, 0.0012], ["Ga", 0.5003, 0.4987, 0.0021], ["Ga", 0.6693, 0.838, 0.9994], ["Ga", 0.5001, 0.0003, 0.0015], ["Ga", 0.6685, 0.3357, 0.0007], ["Ga", 0.8357, 0.6681, 0.0004], ["Ga", 0.8353, 0.167, 0.9997], ["N", 0.1671, 0.6668, 0.0119], ["N", 0.3332, 0.9997, 0.0146], ["N", 0.1674, 0.167, 0.0126], ["N", 0.3335, 0.5001, 0.0139], ["N", 0.5009, 0.8333, 0.0134], ["N", 0.5013, 0.3326, 0.0149], ["N", 0.6679, 0.6697, 0.0125], ["N", 0.8347, 0.0018, 0.0139], ["N", 0.6684, 0.1676, 0.0128], ["N", 0.8333, 0.5017, 0.0144], ["N", 0.0005, 0.8345, 0.0142], ["N", 0.9985, 0.333, 0.0144], ["Ga", 0.1666, 0.6666, 0.0537], ["Ga", 0.3332, 0.9999, 0.0548], ["Ga", 0.1665, 0.1664, 0.0539], ["Ga", 0.3331, 0.4999, 0.0545], ["Ga", 0.5005, 0.8332, 0.0542], ["Ga", 0.5004, 0.3329, 0.0549], ["Ga", 0.6675, 0.6677, 0.0539], ["Ga", 0.8337, 0.0005, 0.0542], ["Ga", 0.6676, 0.1672, 0.054], ["Ga", 0.8334, 0.5003, 0.0546], ["Ga", 0.0001, 0.8336, 0.0545], ["Ga", 0.9994, 0.333, 0.0545], ["N", 0.0, 0.5, 0.0677], ["N", 0.1667, 0.8333, 0.0677], ["N", 0.0, 0.0, 0.0677], ["N", 0.1667, 0.3333, 0.0677], ["N", 0.3333, 0.6667, 0.0677], ["N", 0.3333, 0.1667, 0.0677], ["N", 0.5, 0.5, 0.0677], ["N", 0.6667, 0.8333, 0.0677], ["N", 0.5, 0.0, 0.0677], ["N", 0.6667, 0.3333, 0.0677], ["N", 0.8333, 0.6667, 0.0677], ["N", 0.8333, 0.1667, 0.0677], ["Ga", 0.0, 0.5, 0.1086], ["Ga", 0.1667, 0.8333, 0.1086], ["Ga", 0.0, 0.0, 0.1086], ["Ga", 0.1667, 0.3333, 0.1086], ["Ga", 0.3333, 0.6667, 0.1086], ["Ga", 0.3333, 0.1667, 0.1086], ["Ga", 0.5, 0.5, 0.1086], ["Ga", 0.6667, 0.8333, 0.1086], ["Ga", 0.5, 0.0, 0.1086], ["Ga", 0.6667, 0.3333, 0.1086], ["Ga", 0.8333, 0.6667, 0.1086], ["Ga", 0.8333, 0.1667, 0.1086], ["N", 0.1667, 0.6667, 0.122], ["N", 0.3333, 1.0, 0.122], ["N", 0.1667, 0.1667, 0.122], ["N", 0.3333, 0.5, 0.122], ["N", 0.5, 0.8333, 0.122], ["N", 0.5, 0.3333, 0.122], ["N", 0.6667, 0.6667, 0.122], ["N", 0.8333, 1.0, 0.122], ["N", 0.6667, 0.1667, 0.122], ["N", 0.8333, 0.5, 0.122], ["N", 0.0, 0.8333, 0.122], ["N", 1.0, 0.3333, 0.122], ["Ga", 0.1667, 0.6667, 0.1629], ["Ga", 0.3333, 1.0, 0.1629], ["Ga", 0.1667, 0.1667, 0.1629], ["Ga", 0.3333, 0.5, 0.1629], ["Ga", 0.5, 0.8333, 0.1629], ["Ga", 0.5, 0.3333, 0.1629], ["Ga", 0.6667, 0.6667, 0.1629], ["Ga", 0.8333, 1.0, 0.1629], ["Ga", 0.6667, 0.1667, 0.1629], ["Ga", 0.8333, 0.5, 0.1629], ["Ga", 0.0, 0.8333, 0.1629], ["Ga", 1.0, 0.3333, 0.1629], ["N", 0.0, 0.5, 0.1763], ["N", 0.1667, 0.8333, 0.1763], ["N", 0.0, 0.0, 0.1763], ["N", 0.1667, 0.3333, 0.1763], ["N", 0.3333, 0.6667, 0.1763], ["N", 0.3333, 0.1667, 0.1763], ["N", 0.5, 0.5, 0.1763], ["N", 0.6667, 0.8333, 0.1763], ["N", 0.5, 0.0, 0.1763], ["N", 0.6667, 0.3333, 0.1763], ["N", 0.8333, 0.6667, 0.1763], ["N", 0.8333, 0.1667, 0.1763], ["Ga", 0.0, 0.5, 0.2172], ["Ga", 0.1667, 0.8333, 0.2172], ["Ga", 0.0, 0.0, 0.2172], ["Ga", 0.1667, 0.3333, 0.2172], ["Ga", 0.3333, 0.6667, 0.2172], ["Ga", 0.3333, 0.1667, 0.2172], ["Ga", 0.5, 0.5, 0.2172], ["Ga", 0.6667, 0.8333, 0.2172], ["Ga", 0.5, 0.0, 0.2172], ["Ga", 0.6667, 0.3333, 0.2172], ["Ga", 0.8333, 0.6667, 0.2172], ["Ga", 0.8333, 0.1667, 0.2172], ["N", 0.1667, 0.6667, 0.2306], ["N", 0.3333, 1.0, 0.2306], ["N", 0.1667, 0.1667, 0.2306], ["N", 0.3333, 0.5, 0.2306], ["N", 0.5, 0.8333, 0.2306], ["N", 0.5, 0.3333, 0.2306], ["N", 0.6667, 0.6667, 0.2306], ["N", 0.8333, 1.0, 0.2306], ["N", 0.6667, 0.1667, 0.2306], ["N", 0.8333, 0.5, 0.2306], ["N", 0.0, 0.8333, 0.2306], ["N", 1.0, 0.3333, 0.2306], ["H", 0.3333, 1.0, 0.2519], ["H", 0.1667, 0.1667, 0.2519], ["H", 0.3333, 0.5, 0.2519], ["H", 0.5, 0.8333, 0.2519], ["H", 0.6667, 0.6667, 0.2519], ["H", 0.6667, 0.1667, 0.2519], ["H", 0.8333, 0.5, 0.2519], ["H", 0.0, 0.8333, 0.2519], ["H", 1.0, 0.3333, 0.2519], ["O", 0.3653, 0.1689, 0.9628], ["Nb", 0.4969, 0.3398, 0.9402], ["O", 0.6587, 0.9097, 0.7043], ["O", 0.02, 0.5819, 0.6213], ["O", 0.6731, 0.8297, 0.6255], ["O", 0.2443, 0.2795, 0.6734], ["O", 0.2233, 0.1736, 0.7234], ["O", 0.3583, 0.663, 0.9616], ["O", 0.7988, 0.9586, 0.7507], ["O", 0.1055, 0.0222, 0.8608], ["O", 0.2637, 0.868, 0.6195], ["O", 0.7237, 0.6058, 0.817], ["Nb", 0.3425, 0.9876, 0.9388], ["Nb", 0.8322, 0.4909, 0.9343], ["O", 0.6871, 0.876, 0.9614], ["O", 0.0743, 0.0997, 0.7888], ["O", 0.3808, 0.3706, 0.9156], ["O", 0.2444, 0.4291, 0.8654], ["B", 0.0954, 0.4342, 0.6821], ["Nb", 0.4121, 0.4545, 0.8794], ["O", 0.6605, 0.6657, 0.7255], ["Nb", 0.2897, 0.8394, 0.7666], ["O", 0.3951, 0.4951, 0.75], ["Nb", 0.8204, 0.8198, 0.6412], ["O", 0.4724, 0.9933, 0.9633], ["O", 0.9443, 0.045, 0.6983], ["Nb", 0.4602, 0.9919, 0.8334], ["Nb", 0.1018, 0.2209, 0.7044], ["B", 0.0045, 0.2796, 0.6379], ["O", 0.5261, 0.2472, 0.658], ["O", 0.3242, 0.2298, 0.7886], ["O", 0.4237, 0.9009, 0.6701], ["B", 0.3588, 0.1274, 0.793], ["O", 0.8153, 0.6699, 0.624], ["O", 0.3305, 0.0933, 0.691], ["O", 0.3991, 0.8881, 0.733], ["O", 0.8205, 0.0182, 0.8115], ["O", 0.329, 0.8292, 0.9181], ["O", 0.2673, 0.5818, 0.8182], ["Nb", 0.9194, 0.1133, 0.7717], ["O", 0.9615, 0.6665, 0.9168], ["O", 0.8639, 0.8664, 0.9168], ["O", 0.1972, 0.3452, 0.7965], ["O", 0.6858, 0.9845, 0.9065], ["B", 0.5884, 0.2246, 0.6348], ["O", 0.4818, 0.5306, 0.8112], ["O", 0.8629, 0.6837, 0.7758], ["O", 0.2643, 0.661, 0.7676], ["O", 0.0189, 0.194, 0.839], ["O", 0.1659, 0.8438, 0.6649], ["Nb", 0.8357, 0.1917, 0.8284], ["B", 0.341, 0.1969, 0.7085], ["O", 0.8497, 0.1617, 0.9607], ["Nb", 0.9903, 0.8331, 0.936], ["O", 0.3668, 0.862, 0.8061], ["O", 0.2986, 0.129, 0.6288], ["Nb", 0.8147, 0.8688, 0.7162], ["Nb", 0.488, 0.5302, 0.7157], ["O", 0.4549, 0.331, 0.7097], ["O", 0.1304, 0.3405, 0.6251], ["O", 0.5163, 0.0834, 0.6266], ["O", 0.445, 0.626, 0.901], ["Nb", 0.1726, 0.6876, 0.643], ["O", 0.8777, 0.1951, 0.6264], ["Nb", 0.9386, 0.9748, 0.8375], ["Nb", 0.267, 0.0781, 0.8803], ["O", 0.9731, 0.97, 0.9618], ["B", 0.6709, 0.0165, 0.8787], ["B", 0.9687, 0.7689, 0.758], ["O", 0.9408, 0.8274, 0.7355], ["Nb", 0.1463, 0.4065, 0.8309], ["Nb", 0.3927, 0.5961, 0.7842], ["O", 0.3049, 0.6556, 0.6261], ["O", 0.9317, 0.8262, 0.8157], ["O", 0.4417, 0.4268, 0.622], ["O", 0.67, 0.358, 0.9624], ["O", 0.6399, 0.1283, 0.8218], ["O", 0.1227, 0.5628, 0.6744], ["O", 0.8702, 0.2371, 0.7867], ["O", 0.1378, 0.3442, 0.9634], ["O", 0.6608, 0.4513, 0.9167], ["Nb", 0.3282, 0.6594, 0.924], ["O", 0.9601, 0.4627, 0.9628], ["O", 0.3976, 0.1168, 0.8196], ["Nb", 0.4715, 0.8393, 0.7019], ["O", 0.4288, 0.1433, 0.9141], ["O", 0.8674, 0.6712, 0.9624], ["O", 0.1023, 0.7922, 0.7617], ["O", 0.1651, 0.9704, 0.9151], ["O", 0.7786, 0.1328, 0.8665], ["O", 0.8679, 0.3659, 0.9161], ["O", 0.8109, 0.8922, 0.862], ["Nb", 0.4221, 0.3518, 0.6567], ["O", 0.147, 0.4145, 0.7063], ["O", 0.8113, 0.7907, 0.68], ["O", 0.6928, 0.3321, 0.6218], ["O", 0.9768, 0.9702, 0.626], ["O", 0.4123, 0.6501, 0.7035], ["O", 0.4924, 0.4657, 0.9644], ["O", 0.3519, 0.0403, 0.7725], ["O", 0.5706, 0.5397, 0.8562], ["O", 0.0259, 0.2188, 0.7417], ["O", 0.5361, 0.7592, 0.7807], ["B", 0.5934, 0.5614, 0.8272], ["O", 0.0111, 0.3078, 0.6677], ["Nb", 0.3282, 0.0095, 0.6543], ["Nb", 0.0083, 0.329, 0.9367], ["Nb", 0.812, 0.9943, 0.9345], ["O", 0.1555, 0.506, 0.9181], ["O", 0.3657, 0.2643, 0.8683], ["O", 0.1688, 0.8711, 0.9622], ["O", 0.9696, 0.3926, 0.8338], ["B", 0.8374, 0.7044, 0.8029], ["O", 0.9766, 0.1707, 0.9176], ["B", 0.2005, 0.2235, 0.7908], ["O", 0.5491, 0.9425, 0.8641], ["O", 0.519, 0.523, 0.674], ["O", 0.3303, 0.9711, 0.8644]]}, "structure_after_r2scan": {"lattice_angstrom": [[9.567, 5.524, 0.0], [-9.567, 5.524, 0.0], [0.0, 0.0, 47.828]], "sites_fractional": [["Ga", 0.0028, 0.5074, 0.5851], ["Ga", 0.1781, 0.8382, 0.5844], ["Ga", 0.0019, 0.0009, 0.5882], ["Ga", 0.165, 0.3382, 0.5878], ["Ga", 0.3337, 0.6683, 0.5869], ["Ga", 0.3306, 0.166, 0.5875], ["Ga", 0.4947, 0.4918, 0.5854], ["Ga", 0.6667, 0.835, 0.5871], ["Ga", 0.499, 0.0079, 0.5892], ["Ga", 0.6723, 0.3338, 0.5844], ["Ga", 0.8344, 0.6673, 0.5854], ["Ga", 0.8401, 0.1716, 0.5886], ["N", 0.1706, 0.669, 0.5714], ["N", 0.3393, 0.0087, 0.5719], ["N", 0.1658, 0.1698, 0.5746], ["N", 0.3326, 0.5012, 0.5733], ["N", 0.501, 0.8393, 0.5755], ["N", 0.5009, 0.3285, 0.5726], ["N", 0.6625, 0.6642, 0.5738], ["N", 0.8357, 0.0016, 0.5742], ["N", 0.6713, 0.1639, 0.5736], ["N", 0.835, 0.5034, 0.5723], ["N", 0.0058, 0.8358, 0.5739], ["N", 0.0003, 0.339, 0.573], ["Ga", 0.1673, 0.6667, 0.5316], ["Ga", 0.3352, 0.002, 0.532], ["Ga", 0.1666, 0.1672, 0.5332], ["Ga", 0.3324, 0.4999, 0.5326], ["Ga", 0.5, 0.8348, 0.5334], ["Ga", 0.4995, 0.3318, 0.5322], ["Ga", 0.6656, 0.6662, 0.5326], ["Ga", 0.834, 0.0009, 0.5332], ["Ga", 0.6674, 0.165, 0.5329], ["Ga", 0.8338, 0.5005, 0.5318], ["Ga", 0.0013, 0.8343, 0.5327], ["Ga", 0.9998, 0.3337, 0.5326], ["N", 0.0, 0.5, 0.519], ["N", 0.1667, 0.8333, 0.519], ["N", 0.0, 0.0, 0.519], ["N", 0.1667, 0.3333, 0.519], ["N", 0.3333, 0.6667, 0.519], ["N", 0.3333, 0.1667, 0.519], ["N", 0.5, 0.5, 0.519], ["N", 0.6667, 0.8333, 0.519], ["N", 0.5, 0.0, 0.519], ["N", 0.6667, 0.3333, 0.519], ["N", 0.8333, 0.6667, 0.519], ["N", 0.8333, 0.1667, 0.519], ["Ga", 0.0, 0.5, 0.478], ["Ga", 0.1667, 0.8333, 0.478], ["Ga", 0.0, 0.0, 0.478], ["Ga", 0.1667, 0.3333, 0.478], ["Ga", 0.3333, 0.6667, 0.478], ["Ga", 0.3333, 0.1667, 0.478], ["Ga", 0.5, 0.5, 0.478], ["Ga", 0.6667, 0.8333, 0.478], ["Ga", 0.5, 0.0, 0.478], ["Ga", 0.6667, 0.3333, 0.478], ["Ga", 0.8333, 0.6667, 0.478], ["Ga", 0.8333, 0.1667, 0.478], ["N", 0.1667, 0.6667, 0.4646], ["N", 0.3333, 1.0, 0.4646], ["N", 0.1667, 0.1667, 0.4646], ["N", 0.3333, 0.5, 0.4646], ["N", 0.5, 0.8333, 0.4646], ["N", 0.5, 0.3333, 0.4646], ["N", 0.6667, 0.6667, 0.4646], ["N", 0.8333, 1.0, 0.4646], ["N", 0.6667, 0.1667, 0.4646], ["N", 0.8333, 0.5, 0.4646], ["N", 0.0, 0.8333, 0.4646], ["N", 1.0, 0.3333, 0.4646], ["Ga", 0.1667, 0.6667, 0.4237], ["Ga", 0.3333, 1.0, 0.4237], ["Ga", 0.1667, 0.1667, 0.4237], ["Ga", 0.3333, 0.5, 0.4237], ["Ga", 0.5, 0.8333, 0.4237], ["Ga", 0.5, 0.3333, 0.4237], ["Ga", 0.6667, 0.6667, 0.4237], ["Ga", 0.8333, 1.0, 0.4237], ["Ga", 0.6667, 0.1667, 0.4237], ["Ga", 0.8333, 0.5, 0.4237], ["Ga", 0.0, 0.8333, 0.4237], ["Ga", 1.0, 0.3333, 0.4237], ["N", 0.0, 0.5, 0.4103], ["N", 0.1667, 0.8333, 0.4103], ["N", 0.0, 0.0, 0.4103], ["N", 0.1667, 0.3333, 0.4103], ["N", 0.3333, 0.6667, 0.4103], ["N", 0.3333, 0.1667, 0.4103], ["N", 0.5, 0.5, 0.4103], ["N", 0.6667, 0.8333, 0.4103], ["N", 0.5, 0.0, 0.4103], ["N", 0.6667, 0.3333, 0.4103], ["N", 0.8333, 0.6667, 0.4103], ["N", 0.8333, 0.1667, 0.4103], ["Ga", 0.0, 0.5, 0.3694], ["Ga", 0.1667, 0.8333, 0.3694], ["Ga", 0.0, 0.0, 0.3694], ["Ga", 0.1667, 0.3333, 0.3694], ["Ga", 0.3333, 0.6667, 0.3694], ["Ga", 0.3333, 0.1667, 0.3694], ["Ga", 0.5, 0.5, 0.3694], ["Ga", 0.6667, 0.8333, 0.3694], ["Ga", 0.5, 0.0, 0.3694], ["Ga", 0.6667, 0.3333, 0.3694], ["Ga", 0.8333, 0.6667, 0.3694], ["Ga", 0.8333, 0.1667, 0.3694], ["N", 0.1667, 0.6667, 0.356], ["N", 0.3333, 1.0, 0.356], ["N", 0.1667, 0.1667, 0.356], ["N", 0.3333, 0.5, 0.356], ["N", 0.5, 0.8333, 0.356], ["N", 0.5, 0.3333, 0.356], ["N", 0.6667, 0.6667, 0.356], ["N", 0.8333, 1.0, 0.356], ["N", 0.6667, 0.1667, 0.356], ["N", 0.8333, 0.5, 0.356], ["N", 0.0, 0.8333, 0.356], ["N", 1.0, 0.3333, 0.356], ["H", 0.3333, 1.0, 0.3347], ["H", 0.1667, 0.1667, 0.3347], ["H", 0.3333, 0.5, 0.3347], ["H", 0.5, 0.8333, 0.3347], ["H", 0.6667, 0.6667, 0.3347], ["H", 0.6667, 0.1667, 0.3347], ["H", 0.8333, 0.5, 0.3347], ["H", 0.0, 0.8333, 0.3347], ["H", 1.0, 0.3333, 0.3347], ["Ga", 0.9949, 0.4956, 0.0002], ["Ga", 0.1651, 0.8353, 0.0005], ["Ga", 0.9974, 0.9978, 0.9994], ["Ga", 0.1649, 0.3342, 0.0005], ["Ga", 0.3353, 0.6653, 0.9996], ["Ga", 0.3353, 0.1661, 0.001], ["Ga", 0.4992, 0.4977, 0.0015], ["Ga", 0.668, 0.8371, 0.9988], ["Ga", 0.4989, 0.9992, 0.001], ["Ga", 0.6674, 0.3347, 0.0006], ["Ga", 0.8346, 0.6667, 0.0003], ["Ga", 0.8341, 0.1658, 0.9993], ["N", 0.1662, 0.6658, 0.0116], ["N", 0.3322, 0.9986, 0.0143], ["N", 0.1662, 0.1659, 0.0122], ["N", 0.3329, 0.4993, 0.0136], ["N", 0.5002, 0.8326, 0.0131], ["N", 0.5004, 0.3318, 0.0147], ["N", 0.6669, 0.6688, 0.0122], ["N", 0.8336, 0.0006, 0.0136], ["N", 0.6674, 0.1664, 0.0126], ["N", 0.8324, 0.5006, 0.0142], ["N", 0.9995, 0.8336, 0.014], ["N", 0.9975, 0.3317, 0.0142], ["Ga", 0.1666, 0.6665, 0.0536], ["Ga", 0.3331, 0.9998, 0.0547], ["Ga", 0.1663, 0.1663, 0.0538], ["Ga", 0.333, 0.4998, 0.0544], ["Ga", 0.5004, 0.8332, 0.054], ["Ga", 0.5003, 0.3329, 0.0548], ["Ga", 0.6672, 0.6676, 0.0538], ["Ga", 0.8335, 0.0003, 0.054], ["Ga", 0.6673, 0.1669, 0.0539], ["Ga", 0.8332, 0.5002, 0.0545], ["Ga", 0.9999, 0.8336, 0.0544], ["Ga", 0.9992, 0.3328, 0.0544], ["N", 0.0, 0.5, 0.0677], ["N", 0.1667, 0.8333, 0.0677], ["N", 0.0, 0.0, 0.0677], ["N", 0.1667, 0.3333, 0.0677], ["N", 0.3333, 0.6667, 0.0677], ["N", 0.3333, 0.1667, 0.0677], ["N", 0.5, 0.5, 0.0677], ["N", 0.6667, 0.8333, 0.0677], ["N", 0.5, 0.0, 0.0677], ["N", 0.6667, 0.3333, 0.0677], ["N", 0.8333, 0.6667, 0.0677], ["N", 0.8333, 0.1667, 0.0677], ["Ga", 0.0, 0.5, 0.1086], ["Ga", 0.1667, 0.8333, 0.1086], ["Ga", 0.0, 0.0, 0.1086], ["Ga", 0.1667, 0.3333, 0.1086], ["Ga", 0.3333, 0.6667, 0.1086], ["Ga", 0.3333, 0.1667, 0.1086], ["Ga", 0.5, 0.5, 0.1086], ["Ga", 0.6667, 0.8333, 0.1086], ["Ga", 0.5, 0.0, 0.1086], ["Ga", 0.6667, 0.3333, 0.1086], ["Ga", 0.8333, 0.6667, 0.1086], ["Ga", 0.8333, 0.1667, 0.1086], ["N", 0.1667, 0.6667, 0.122], ["N", 0.3333, 1.0, 0.122], ["N", 0.1667, 0.1667, 0.122], ["N", 0.3333, 0.5, 0.122], ["N", 0.5, 0.8333, 0.122], ["N", 0.5, 0.3333, 0.122], ["N", 0.6667, 0.6667, 0.122], ["N", 0.8333, 1.0, 0.122], ["N", 0.6667, 0.1667, 0.122], ["N", 0.8333, 0.5, 0.122], ["N", 0.0, 0.8333, 0.122], ["N", 1.0, 0.3333, 0.122], ["Ga", 0.1667, 0.6667, 0.1629], ["Ga", 0.3333, 1.0, 0.1629], ["Ga", 0.1667, 0.1667, 0.1629], ["Ga", 0.3333, 0.5, 0.1629], ["Ga", 0.5, 0.8333, 0.1629], ["Ga", 0.5, 0.3333, 0.1629], ["Ga", 0.6667, 0.6667, 0.1629], ["Ga", 0.8333, 1.0, 0.1629], ["Ga", 0.6667, 0.1667, 0.1629], ["Ga", 0.8333, 0.5, 0.1629], ["Ga", 0.0, 0.8333, 0.1629], ["Ga", 1.0, 0.3333, 0.1629], ["N", 0.0, 0.5, 0.1763], ["N", 0.1667, 0.8333, 0.1763], ["N", 0.0, 0.0, 0.1763], ["N", 0.1667, 0.3333, 0.1763], ["N", 0.3333, 0.6667, 0.1763], ["N", 0.3333, 0.1667, 0.1763], ["N", 0.5, 0.5, 0.1763], ["N", 0.6667, 0.8333, 0.1763], ["N", 0.5, 0.0, 0.1763], ["N", 0.6667, 0.3333, 0.1763], ["N", 0.8333, 0.6667, 0.1763], ["N", 0.8333, 0.1667, 0.1763], ["Ga", 0.0, 0.5, 0.2172], ["Ga", 0.1667, 0.8333, 0.2172], ["Ga", 0.0, 0.0, 0.2172], ["Ga", 0.1667, 0.3333, 0.2172], ["Ga", 0.3333, 0.6667, 0.2172], ["Ga", 0.3333, 0.1667, 0.2172], ["Ga", 0.5, 0.5, 0.2172], ["Ga", 0.6667, 0.8333, 0.2172], ["Ga", 0.5, 0.0, 0.2172], ["Ga", 0.6667, 0.3333, 0.2172], ["Ga", 0.8333, 0.6667, 0.2172], ["Ga", 0.8333, 0.1667, 0.2172], ["N", 0.1667, 0.6667, 0.2306], ["N", 0.3333, 1.0, 0.2306], ["N", 0.1667, 0.1667, 0.2306], ["N", 0.3333, 0.5, 0.2306], ["N", 0.5, 0.8333, 0.2306], ["N", 0.5, 0.3333, 0.2306], ["N", 0.6667, 0.6667, 0.2306], ["N", 0.8333, 1.0, 0.2306], ["N", 0.6667, 0.1667, 0.2306], ["N", 0.8333, 0.5, 0.2306], ["N", 0.0, 0.8333, 0.2306], ["N", 1.0, 0.3333, 0.2306], ["H", 0.3333, 1.0, 0.2519], ["H", 0.1667, 0.1667, 0.2519], ["H", 0.3333, 0.5, 0.2519], ["H", 0.5, 0.8333, 0.2519], ["H", 0.6667, 0.6667, 0.2519], ["H", 0.6667, 0.1667, 0.2519], ["H", 0.8333, 0.5, 0.2519], ["H", 0.0, 0.8333, 0.2519], ["H", 1.0, 0.3333, 0.2519], ["O", 0.3628, 0.1659, 0.9625], ["Nb", 0.4955, 0.3356, 0.9401], ["O", 0.6315, 0.8776, 0.7029], ["O", 0.0241, 0.567, 0.6224], ["O", 0.6802, 0.8293, 0.6261], ["O", 0.2011, 0.2071, 0.6671], ["O", 0.1787, 0.1145, 0.7184], ["O", 0.3563, 0.6595, 0.9611], ["O", 0.79, 0.9298, 0.7472], ["O", 0.0976, 0.9986, 0.8578], ["O", 0.2707, 0.8545, 0.6183], ["O", 0.7094, 0.5962, 0.8179], ["Nb", 0.3395, 0.9846, 0.9387], ["Nb", 0.8295, 0.4864, 0.9341], ["O", 0.6841, 0.8722, 0.9606], ["O", 0.0694, 0.1022, 0.7794], ["O", 0.3788, 0.3662, 0.9151], ["O", 0.2263, 0.4121, 0.8656], ["B", 0.1236, 0.4192, 0.6818], ["Nb", 0.3979, 0.4429, 0.8792], ["O", 0.6009, 0.6278, 0.7211], ["Nb", 0.2663, 0.8236, 0.7665], ["O", 0.3683, 0.4669, 0.7524], ["Nb", 0.8262, 0.8226, 0.6431], ["O", 0.4713, 0.9919, 0.9628], ["O", 0.9079, 0.9904, 0.6912], ["Nb", 0.452, 0.9758, 0.8331], ["Nb", 0.063, 0.161, 0.6973], ["B", 0.0053, 0.272, 0.6383], ["O", 0.5142, 0.2493, 0.6573], ["O", 0.3066, 0.2178, 0.7938], ["O", 0.3906, 0.864, 0.6686], ["B", 0.3358, 0.1103, 0.7957], ["O", 0.8249, 0.6805, 0.6237], ["O", 0.324, 0.0643, 0.6899], ["O", 0.3842, 0.8896, 0.7344], ["O", 0.8192, 0.0037, 0.8071], ["O", 0.3233, 0.8257, 0.9179], ["O", 0.2538, 0.5679, 0.8188], ["Nb", 0.9054, 0.0985, 0.7649], ["O", 0.9581, 0.662, 0.9164], ["O", 0.8609, 0.8623, 0.916], ["O", 0.1837, 0.3402, 0.7942], ["O", 0.6905, 0.9823, 0.9047], ["B", 0.5794, 0.2216, 0.6353], ["O", 0.4636, 0.5125, 0.8139], ["O", 0.8417, 0.6415, 0.7762], ["O", 0.2606, 0.6541, 0.7677], ["O", 0.017, 0.1773, 0.8348], ["O", 0.1423, 0.8247, 0.6603], ["Nb", 0.824, 0.169, 0.8236], ["B", 0.3081, 0.1586, 0.7059], ["O", 0.8458, 0.1583, 0.9603], ["Nb", 0.9853, 0.8274, 0.9358], ["O", 0.3563, 0.85, 0.8055], ["O", 0.2905, 0.1096, 0.6263], ["Nb", 0.7659, 0.8059, 0.7147], ["Nb", 0.4125, 0.4882, 0.7146], ["O", 0.4043, 0.2998, 0.7073], ["O", 0.1315, 0.3361, 0.6256], ["O", 0.5133, 0.0791, 0.6278], ["O", 0.4318, 0.618, 0.8994], ["Nb", 0.1765, 0.6723, 0.6442], ["O", 0.8783, 0.1933, 0.6267], ["Nb", 0.9317, 0.9578, 0.8349], ["Nb", 0.2563, 0.0634, 0.8792], ["O", 0.97, 0.9676, 0.9612], ["B", 0.6714, 0.0046, 0.8766], ["B", 0.9382, 0.7219, 0.7562], ["O", 0.8919, 0.7617, 0.7333], ["Nb", 0.1327, 0.3894, 0.8304], ["Nb", 0.3801, 0.5803, 0.7855], ["O", 0.3059, 0.6452, 0.625], ["O", 0.9192, 0.8132, 0.811], ["O", 0.4235, 0.4024, 0.6198], ["O", 0.6668, 0.3524, 0.9621], ["O", 0.6304, 0.107, 0.8192], ["O", 0.1409, 0.5445, 0.6747], ["O", 0.8505, 0.214, 0.7817], ["O", 0.137, 0.3426, 0.963], ["O", 0.6585, 0.4445, 0.9162], ["Nb", 0.3227, 0.6557, 0.9236], ["O", 0.9563, 0.4588, 0.9626], ["O", 0.3974, 0.1072, 0.8202], ["Nb", 0.4488, 0.8306, 0.703], ["O", 0.4227, 0.1367, 0.9133], ["O", 0.8632, 0.6678, 0.9621], ["O", 0.0758, 0.757, 0.7582], ["O", 0.1584, 0.9638, 0.9141], ["O", 0.7783, 0.114, 0.8623], ["O", 0.8649, 0.3615, 0.9158], ["O", 0.8016, 0.8741, 0.8588], ["Nb", 0.3891, 0.3261, 0.6548], ["O", 0.194, 0.3911, 0.7018], ["O", 0.7813, 0.7383, 0.6793], ["O", 0.6853, 0.3275, 0.6222], ["O", 0.9809, 0.9746, 0.6269], ["O", 0.3755, 0.646, 0.7085], ["O", 0.4917, 0.4629, 0.9638], ["O", 0.3035, 0.0138, 0.7754], ["O", 0.563, 0.5224, 0.8579], ["O", 0.9841, 0.1931, 0.7314], ["O", 0.5316, 0.7351, 0.7802], ["B", 0.5801, 0.5464, 0.8289], ["O", 0.0152, 0.2929, 0.669], ["Nb", 0.3118, 0.9886, 0.652], ["Nb", 0.0047, 0.3252, 0.9369], ["Nb", 0.8108, 0.9908, 0.934], ["O", 0.1496, 0.5023, 0.9182], ["O", 0.3461, 0.2496, 0.868], ["O", 0.1648, 0.8685, 0.9618], ["O", 0.9538, 0.3694, 0.8299], ["B", 0.8208, 0.6825, 0.8018], ["O", 0.9751, 0.1676, 0.9175], ["B", 0.1883, 0.2194, 0.7885], ["O", 0.5469, 0.9283, 0.8628], ["O", 0.4464, 0.4927, 0.6727], ["O", 0.3273, 0.9598, 0.8646]]}, "definitions": "The barrier for holes is the channel's valence edge less the insulator's, and that for electrons is the insulator's conduction edge less the channel's. By our own rule, the glass's valence edge passes over one filled level for every 20 anions, which in oxides usually puts it 0.2 to 0.7 eV under the highest, and with nitrogen can put it further. Its conduction edge passes over up to as many empty levels that are spread over fewer than ten atoms.", "run_times": ["r²SCAN and HSE06 on the channel's crystal (4 atoms): 11 s on 16 vCPUs (Intel Xeon).", "melt, quench and vibrations of the glass with PET-MAD, 6 runs (109 atoms): 901 to 1,886 s each on 4 vCPUs (AMD EPYC, Intel Xeon).", "r²SCAN relaxation of the glass in the DFT code, 6 runs (109 atoms): 312 to 1,096 s each on 16 vCPUs (AMD EPYC, Intel Xeon).", "levels of the glass in the DFT code, once with HSE06 and twice with dielectric-dependent PBE0, 6 runs (109 atoms): 533 to 771 s each on 16 vCPUs (AMD EPYC, Intel Xeon).", "melt and quench of the insulator on the channel with PET-MAD, 10 runs (286 atoms): 765 to 1,437 s each on 16 vCPUs (AMD EPYC, Intel Xeon).", "r²SCAN relaxation of the stack in the DFT code, 10 runs (376 atoms): 682 to 1,207 s each on 16 vCPUs (Intel Xeon)."]}